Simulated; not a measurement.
{"formula": "Cs2CaMgAs2", "space_group": "P-4m2", "property": "effective masses", "method": {"name": "r²SCAN+rVV10 without spin–orbit coupling or phonons, as the bare bands' conductivity masses, averaged over each edge's carriers at 300 K", "program": "The DFT code and BoltzTraP2 26.3.1", "known_error": "In our tests against HSE06 with spin–orbit coupling, r²SCAN's mean masses were 8% off for the electrons of 12 semiconductors and 13% off for the holes of nine, which were mostly too light."}, "notes": ["A carrier's mass is the harmonic mean over directions.", "The distance to the next band is the least at one k-point, among the states within 0.1 eV of the edge.", "Coordinates of k are in the reciprocal axes of the conventional cell.", "The remaining notes are on the crystal's structure and ground state.", "The gap in r²SCAN+rVV10 is typically 20 to 30% too narrow, by our tests."], "structure": {"cell": {"a": 4.871, "c": 8.375}, "sites": [["Cs", "2g", 0, 0.5, 0.3673], ["Ca", "1a", 0, 0, 0], ["Mg", "1b", 0.5, 0.5, 0], ["As", "2g", 0, 0.5, 0.822]], "relaxed_in": "r²SCAN+rVV10", "starting_structure": "a calculated one from the Open Quantum Materials Database"}, "values": {"electron_mass_mₑ": 0.29, "electron_masses_by_direction_mₑ": {"in the ab plane": 0.24, "along c": 0.46}, "electron_density_of_states_mass_mₑ": 0.28, "effective_density_of_conduction_states_at_300_K_per_cm3": 3.7e+18, "conduction_bottom_at": "Γ", "distance_to_the_next_conduction_band_eV": 0.5, "hole_mass_mₑ": 2.5, "hole_masses_by_direction_mₑ": {"in the ab plane": 2.0, "along c": 6.5}, "hole_density_of_states_mass_mₑ": 9.6, "effective_density_of_valence_states_at_300_K_per_cm3": 7.4e+20, "valence_top_at": "near k = (0.34, 0, 0)", "distance_to_the_next_valence_band_eV": 0.0}, "ground_state": {"method": "r²SCAN+rVV10", "program": "dft", "energy_above_hull_meV_per_atom": 15, "magnetic_order": "none"}, "run_times": {"this_property": ["r²SCAN+rVV10 single point with band energies, 2 runs (6 atoms, 75 k-points): 11 s (bands at 1 k-point) and 13 s (bands at 40 k-points) on 4 vCPUs (Intel Xeon).", "r²SCAN+rVV10 single point with band energies, 5 runs (6 atoms, 75 k-points): from 7 s (bands at 213 k-points) to 15 s (bands at 320 k-points) on 16 vCPUs, summing to 44 s.", "BoltzTraP2, band interpolation and Boltzmann transport (6 atoms, 4 bands, 681 irreducible k-points): 15 s on 4 vCPUs (Intel Xeon).", "Together these used 14 vCPU-minutes."]}}